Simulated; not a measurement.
{"formula": "AgCuOsCl6", "space_group": "P-31c", "property": "Bader charges", "method": {"name": "r²SCAN, with Bader's analysis of the density", "program": "our DFT code", "known_error": "In our tests on over 100 crystals, our DFT code's and VASP's mean charges of an element differed by 0.01 e in the median, and by about 0.3 e at most, in perchlorates, where our DFT code's match a calculation with all the electrons."}, "notes": ["A Bader charge is not an oxidation state: in a salt it's usually smaller, and in an alloy it also counts how the atoms share the space.", "Our own script averages the atoms' charges, and gives any maximum of the density on a bond between two like atoms of a non-metal or metalloid to those atoms.", "The values leave out spin–orbit coupling.", "The remaining notes are on the crystal's structure and ground state.", "r²SCAN binds monovalent Cu in halides too weakly against divalent Cu and the metal, by 0.3 to 0.5 eV for each Cu atom in our tests against measurement. So it makes the real CuCl, CuBr and CuI unstable, and halides with less Cu too stable.", "The magnetic orders were compared without spin–orbit coupling, which is strong on Os, and can change which is lowest.", "r²SCAN can choose the wrong magnetic order, or give one to a crystal that really has none."], "caution": "The crystal's structure or ground state is in some doubt; see the notes after the results.", "values": {"mean_charges_e": {"Ag": 0.68, "Cu": 0.87, "Os": 1.38, "Cl": -0.49}, "mean_basin_volumes_Å3": {"Ag": 19.5, "Cu": 11.2, "Os": 14.2, "Cl": 25.1}}, "structure": {"cell": {"a": 6.23, "c": 11.627}, "sites": [["Ag", "2b", 0, 0, 0], ["Cu", "2c", "1/3", "2/3", 0.25], ["Os", "2d", "2/3", "1/3", 0.25], ["Cl", "12i", 0.0139, 0.3652, 0.636]], "relaxed_in": "r²SCAN", "starting_structure": "a calculated one from the Alexandria database"}, "ground_state": {"method": "r²SCAN", "program": "our DFT code", "energy_above_hull_meV_per_atom": 34, "magnetic_order": "antiferromagnetic"}, "notes_on_the_results": {"notes": ["The remaining notes are on the crystal's structure and ground state.", "Without a U, the gap in r²SCAN of a compound with moments on an open d shell can be several times too narrow."]}, "run_times": {"this_property": ["Our DFT code, r²SCAN single point with Bader charges (18 atoms, 320 k-points, spin-polarised): 1.7 min on 16 vCPUs (Intel Xeon)."]}}